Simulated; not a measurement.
{"formula": "DyTmO2(OH)2", "space_group": "Pm", "property": "band gap", "method": {"name": "HSE06, without phonons or spin–orbit coupling", "program": "our DFT code", "known_error": "In our tests on crystals other than halides to which it gave 4 to 6 eV, HSE06 missed 14 measured band gaps by 0.4 eV on average, nearly always too narrow, and 28 edges of absorption by as much, either way."}, "notes": ["Real 4f levels can lie within the gap, and absorb light below it.", "Coordinates of k are in the reciprocal axes of the conventional cell.", "The remaining notes are on the crystal's structure and ground state.", "Dy and Tm are calculated as trivalent, with their 4f electrons held in the core, so those moments and levels are left out. Their PAW files are pslibrary's, regenerated with an added f projector that was set by agreement with VASP.", "Tm's empty 4f level may really lie below the conduction band, and narrow the gap."], "structure": {"cell": {"a": 4.266, "b": 3.591, "c": 5.899, "beta": 109.12}, "sites": [["Dy", "1a", 0, 0, 0], ["Tm", "1b", 0.3342, 0.5, 0.6219], ["O", "1a", 0.42, 0, 0.377], ["O", "1a", 0.4308, 0, 0.8575], ["O", "1b", 0.8978, 0.5, 0.7546], ["O", "1b", 0.9202, 0.5, 0.2532], ["H", "1a", 0.6543, 0, 0.4018], ["H", "1b", 0.6904, 0.5, 0.2427]], "relaxed_in": "r²SCAN", "starting_structure": "a calculated one from the Open Quantum Materials Database"}, "values": {"band_gap_eV": 5.7, "gap_type": "indirect", "valence_top_at": "zone-boundary point k = (0, 0, 0.5)", "conduction_bottom_at": "Γ", "least_direct_gap_eV": 5.76, "least_direct_gap_at": "Γ"}, "ground_state": {"method": "r²SCAN", "program": "our DFT code", "energy_above_hull_meV_per_atom": 1, "band_gap_eV": 4.69, "magnetic_order_without_4f_moments": "none"}, "run_times": {"this_property": ["Our DFT code, HSE06 single point with band energies (8 atoms, 80 k-points, bands at 2 k-points): 47 s on 16 vCPUs (Intel Xeon)."]}}